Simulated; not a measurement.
{"formula": "MgAg", "space_group": "Pm-3m", "property": "a first look at the mean thermal expansion and, from orthorhombic up, each axis's", "method": {"name": "quasi-harmonic phonons in a learned potential, starting from the crystal as relaxed in r²SCAN", "program": "the learned potential PET-MAD", "settings": {"potential": "PET-MAD"}, "run_in": "PET-MAD", "by_quantity": ["bulk modulus: PET-MAD, Reuss's bound at 300 K, on a structure that the potential relaxed and DFT didn't", "Grüneisen parameter, linear thermal expansion: PET-MAD, quasi-harmonic to first order, on a structure that the potential relaxed and DFT didn't, at 300 K", "heat capacity: PET-MAD, quasi-harmonic to first order, at constant pressure, on a structure that the potential relaxed and DFT didn't, at 300 K"], "in_general": "The potential, not DFT, relaxes the crystal, whose phonons are calculated with it pulled and pushed. Grüneisen's relation gives the expansion, at the volume of 0 K. A potential's phonons can change erratically with strain. Which axis expands most is often wrong. The potential gives the forces and stresses. Our own scripts relax the crystal and take its compliance and force constants by finite differences, phonopy interpolates those, and the scripts sum over the modes.", "caveats": ["This first-order formula was chosen here over the full quasi-harmonic one because it matched measured expansions better, and this crystal may have been among those compared."]}, "structure": {"cell": {"a": 3.304}, "sites": [["Mg", "1a", 0, 0, 0], ["Ag", "1b", 0.5, 0.5, 0.5]], "relaxed_in": "r²SCAN", "starting_structure": "a measured one from the Crystallography Open Database"}, "values": {"mean_linear_thermal_expansion_at_300_K_by_a_learned_potential_in_10⁻⁶/K": 22.8, "mean_linear_thermal_expansion_from_300_to_1000_K_by_a_learned_potential_in_10⁻⁶/K": null, "mean_Grüneisen_parameter_at_300_K_by_a_learned_potential": 2.01, "thermal_pressure_coefficient_at_300_K_by_a_learned_potential_in_MPa/K": 4.38, "Reuss_bulk_modulus_at_300_K_by_a_learned_potential_in_GPa": "60.7 (and 65.8 at 0 K without vibrations)", "heat_capacity_at_constant_pressure_at_300_K_by_a_learned_potential_in_J/(K·mol_of_atoms)": 24.7, "thermal_expansion_along_a_at_300_K_by_a_learned_potential_in_10⁻⁶/K": 22.8, "thermal_expansion_along_b_at_300_K_by_a_learned_potential_in_10⁻⁶/K": 22.8, "thermal_expansion_along_c_at_300_K_by_a_learned_potential_in_10⁻⁶/K": 22.8}, "notes_on_the_results": {"notes": ["Thermal expansion, quasi-harmonic to first order, in the learned potential PET-MAD, which learned r²SCAN. The potential itself relaxed the crystal, to 17.99 Å³ per atom, and every value here is for that structure, which DFT didn't relax. The phonons are on a dense mesh, with the crystal pulled and pushed a little. It leaves out electrons, spins, defects, melting and other changes of phase, and any anharmonicity beyond the modes' shift with strain.", "At 300 K the mean linear coefficient is 22.8 × 10⁻⁶/K. The mean coefficient is 16.8 at 100 K, 21.5 at 200 K, 23.2 at 400 K, 23.5 at 500 K and 23.7 at 700 K. By 1000 K its mean length has changed by over 1.7%, beyond which this first-order theory isn't trusted. At face value, and if the crystal stays solid, it gives an average of 23.5 from 300 to 1000 K, which isn't counted as a result. The modes and the stiffness are kept as at 0 K, so a real crystal's coefficient usually rises further when hot.", "At 300 K the coefficient is the mean Grüneisen parameter, 2.01, times the heat capacity, 2.17 J/(K cm³), over three times the bulk modulus, 64.1 GPa by Reuss's bound, all at the volume that zero-point motion gives at 0 K. The first two multiply to the thermal pressure coefficient, by which the pressure rises at fixed volume: 4.38 MPa/K.", "The lower half of the modes, at 74 cm⁻¹ on average and with 95% of their kinetic energy on Ag, have a Grüneisen parameter of 2.19, and add 12.9 × 10⁻⁶/K to the mean coefficient. For the upper half (221 cm⁻¹, 95% on Mg) those are 1.83 and 9.9.", "Zero-point motion changes the static crystal's volume by +0.72%, and warming to 300 K by a further +1.54%. That takes the bulk modulus from the static crystal's 65.8 GPa to 60.7. The heat capacity at 300 K is 23.7 J/(K·mol of atoms) at constant volume, and 24.7 at constant pressure."]}, "run_times": {"this_calculation": ["The learned potential PET-MAD, relaxation (2 atoms): 14 s on 4 vCPUs (Intel Xeon).", "The learned potential PET-MAD, relaxation, and quasi-harmonic phonons in supercells (2-atom unit cell): 31 s on 4 vCPUs (Intel Xeon).", "Together these used 3.0 vCPU-minutes."]}}